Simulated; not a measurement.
{"material": "amorphous Ga₇₅Ge₂₅ oxide", "nominal_atomic_percent": {"Ga": 28.57, "Ge": 9.52, "O": 61.9}, "how_its_cells_were_made": "The learned potential PET-MAD-S 1.6 cooled 6 melts of about 98 atoms (starting temperature 3200 to 3800 K) at 71 to 83 K/ps, with its pressure corrected to DFT's, to 45% of their starting temperature, and then to 300 K in a few ps. VASP, in r²SCAN+rVV10 without spin, then relaxed each glass's atoms and volume at 0 K. Springs kept the hot anions from pairing. So fast a quench leaves more disorder than a real glass has, and the composition may really crystallise or unmix.", "cell": "Number 5 of 6. One cell's values scatter about the glass's.", "atoms_in_the_cell": {"Ga": 28, "Ge": 10, "O": 62}, "structure": {"method": "A learned potential's quench, last relaxed in r²SCAN+rVV10 by our DFT code.", "cubic_cell_side_angstrom": 10.675, "positions_angstrom": {"Ga": [[8.07, 3.83, 5.96], [4.4, 2.02, 9.62], [9.55, 3.02, 8.64], [3.58, 9.68, 7.9], [6.6, 1.23, 7.25], [0.13, 9.1, 8.06], [3.66, 5.54, 9.64], [5.81, 6.81, 0.63], [5.05, 4.07, 6.74], [2.86, 7.73, 1.53], [8.31, 9.92, 5.23], [4.26, 7.29, 5.9], [3.11, 4.38, 4.52], [3.03, 1.73, 6.74], [7.68, 3.93, 10.66], [9.22, 1.75, 3.4], [4.94, 9.68, 0.09], [10.32, 4.07, 1.28], [5.04, 10.24, 4.99], [3.94, 0.3, 2.38], [9.88, 9.87, 0.81], [8.57, 0.01, 8.95], [1.46, 0.84, 9.3], [0.2, 4.34, 6.19], [6.2, 2.41, 3.94], [1.88, 0.08, 4.4], [10.33, 1.14, 6.52], [6.37, 8.46, 8.36]], "Ge": [[3.14, 3.26, 1.25], [0.56, 6.05, 8.7], [7.08, 1.1, 1.06], [10.61, 7.04, 0.89], [9.62, 7.04, 5.91], [6.81, 7.85, 3.68], [7.65, 4.82, 3.19], [0.8, 1.46, 1.72], [1.6, 7.87, 4.48], [6.8, 5.49, 8.44]], "O": [[8.18, 1.65, 8.2], [7.8, 6.39, 3.97], [2.25, 6.32, 8.82], [8.37, 0.29, 0.22], [9.83, 9.46, 9.57], [0.04, 1.54, 8.4], [1.39, 4.19, 4.95], [3.82, 3.05, 5.77], [2.14, 1.1, 2.83], [0.9, 0.37, 0.29], [6.51, 2.46, 0.12], [8.61, 3.7, 4.17], [6.86, 10.19, 8.45], [3.6, 9.41, 1.31], [9.31, 5.37, 6.26], [9.66, 10.15, 7.04], [2.57, 7.15, 3.23], [8.04, 4.26, 8.81], [4.94, 5.29, 8.3], [5.91, 8.28, 10.18], [2.75, 1.95, 8.58], [5.81, 10.64, 1.38], [4.28, 10.67, 9.38], [6.55, 5.45, 10.35], [4.67, 8.22, 7.57], [6.06, 4.11, 3.28], [8.38, 4.68, 1.6], [9.3, 0.81, 4.94], [4.01, 0.16, 6.53], [10.12, 6.27, 10.01], [2.57, 7.96, 5.94], [0.36, 4.42, 8.1], [0.39, 5.62, 1.78], [5.32, 2.42, 8.02], [3.95, 6.57, 0.48], [5.88, 7.35, 2.31], [3.47, 9.9, 3.99], [7.45, 7.06, 8.16], [6.71, 2.53, 5.73], [0.72, 9.38, 4.34], [4.23, 5.5, 5.54], [5.51, 8.26, 4.89], [9.43, 8.19, 1.42], [6.66, 10.6, 5.88], [9.49, 3.18, 10.54], [1.79, 9.87, 8.35], [1.44, 2.97, 0.79], [1.45, 1.17, 5.86], [1.34, 8.0, 0.56], [8.38, 8.18, 5.86], [3.4, 4.03, 2.74], [6.72, 4.9, 6.67], [5.0, 1.09, 3.76], [7.63, 9.37, 3.56], [10.67, 7.34, 7.49], [3.87, 1.67, 0.9], [9.66, 2.94, 6.55], [7.53, 1.72, 2.66], [10.13, 0.36, 2.29], [0.21, 6.81, 4.76], [10.52, 2.77, 2.61], [3.81, 3.85, 10.38]]}}, "density": {"method": "The volume that VASP's r²SCAN+rVV10 gave after the learned potential's quench.", "known_error": "It was 4% from the measured density (root mean square) in 45 oxide glasses and dense films.", "g_per_cm3": 5.01}, "thermal_conductivity": {"method": "Calculated by the harmonic theory of Allen and Feldman, in r²SCAN+rVV10 without spin, by our plane-wave PAW DFT code. That relaxed the cell's atoms again at its volume, to 0.003 eV/Å, and found its force constants by perturbation theory, at 500 eV and Γ. They were interpolated to 4×4×4 wavevectors, with the long-ranged forces of the Born charges. A mode's diffusivity sums its couplings to the others by the heat flux, and we gave that sum's delta function a Gaussian's standard deviation of 1.1 meV, which is four spacings of the lower half of the modes. The modes have Bose–Einstein statistics, and the structure is frozen at every temperature. Anharmonicity, the long free paths of sound waves, any electrons' heat and a film's interfaces are left out.", "known_error": "It usually reads low, and it failed its check on films. For about 55 bulk oxide glasses at room temperature, it gave a median 0.8 of the measured value, and 0.65 to 1.1 for eight in ten. About a quarter of those were measured as diffusivities, which we multiplied by our own heat capacities. For 19 oxide and nitride films the median was 0.8 too, but that range was 0.5 to 1.6, and it predicted the changes between one laboratory's films no better than assuming none. In–Zn and In–Ga–Zn oxides read 0.45 to 0.75, and no oxide of Hf or Zr could be checked. Other temperatures are nearly unchecked, and the cold values can be much lower still, as Si₃N₄'s was at 100 K.", "at_300_k_w_per_m_k": 0.805, "along_x_y_and_z_at_300_k_w_per_m_k": [0.739, 0.838, 0.838], "by_temperature_w_per_m_k": {"100 K": 0.456, "150 K": 0.601, "200 K": 0.695, "250 K": 0.759, "300 K": 0.805, "400 K": 0.862, "500 K": 0.894, "600 K": 0.913}}, "dielectric_response": {"method": "Perturbation theory in r²SCAN+rVV10 by our DFT code, on a shifted 2×2×2 mesh, with the ions' part from the harmonic modes at Γ. One soft mode can dominate that part in a cell.", "known_error": "These weren't themselves checked against measurements. In 356 oxide cells both constants were a median 2% above those of a method in VASP, whose static constant erred by about 25% against measured oxides. That one was 1.6 to 1.8 times too high for five of nine films with much La or Zr, and only 0.4 to 0.6 of the four highest measured constants, those of Nb₂O₅, SrTa₂O₆, LaLuO₃ and a bismuth borate.", "electronic_dielectric_constant": 3.43, "static_dielectric_constant": 10.9, "mean_born_charges_e": {"Ga": 2.99, "Ge": 3.37, "O": -1.9}}, "run_times": ["r²SCAN+rVV10 relaxation, perturbation theory with a field and Allen–Feldman sums in our DFT code (100 atoms): 572 s on 16 vCPUs (AMD EPYC)."]}